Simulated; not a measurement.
{"formula": "C12H13IN2O4", "space_group": "P2_1", "property": "relaxed structure and formation energy", "method": {"name": "r²SCAN+rVV10", "program": "dft", "known_error": "On molecular and organic crystals with hydrogen in our tests, none with a Hubbard U, it put 14 formation energies 0.1 eV per atom below their measured enthalpies, and made volumes 5% too small, on average. Its competing phases and elements may have used any of our builds. Put on one zero, their energies agreed within 0.13 meV per atom in nine of ten, but about one magnetic run in fifty ended in another state."}, "notes": ["The values with spin–orbit coupling rest on a further run, with no atom moved. All the others leave it out.", "The hull is built from a list of measured and predicted phases of these elements, in the same method. Most of those were relaxed by a learned potential and then loosely by DFT, which in a few left the potential's cell as it was.", "The formation energy leaves out zero-point energy, which matters with so much hydrogen, and in our tests those of compounds rich in N–H bonds lay 0.06 to 0.19 eV per atom below their measured enthalpies.", "The cohesive energy is relative to free atoms, and not to free molecules.", "An organic compound can lie far above the hull and still keep, since its bonds change only over high barriers.", "The groups are judged by their atoms' distances, and leave out bonds to metals.", "A label such as C1 counts that element's sites, in the structure's order.", "The formation energy is relative to graphite, H₂ molecules, O₂ molecules, N₂ molecules and solid I₂.", "Our list of phases has no other structure of this formula, so none was compared.", "In a crystal of molecules, the gap in r²SCAN+rVV10 was typically 35 to 45% narrower than by G₀W₀ in our tests."], "values": {"formation_energy_eV_per_atom": -0.324, "energy_above_hull_meV_per_atom": 196, "cohesive_energy_eV_per_atom": 4.87, "band_gap_eV": 2.79, "gap_is_direct": false, "least_direct_gap_eV": 3.19, "density_g_per_cm3": 1.92, "volume_Å3_per_atom": 10.17, "magnetic_order": "none", "formation_energy_with_spin_orbit_eV_per_atom": -0.324, "band_gap_with_spin_orbit_eV": 2.78, "least_direct_gap_with_spin_orbit_eV": 3.18, "covalent_groups_of_non_metals_per_formula_unit": {"C7H4IO3": 1, "C5H7N2": 1, "H2O": 1}, "dimensions_of_bonding": 0, "is_polar": true, "nearest_neighbours_Å": {"H–O": 0.98, "H–N": 1.01, "C–H": 1.08, "C–O": 1.26, "C–N": 1.33, "C–C": 1.36, "C–I": 2.1}, "neighbours": {"C1": "3 C (1 at 1.40, 1 at 1.41 and 1 at 1.49 Å)", "C2 and C5": "1 H at 1.08 Å, 1 N at 1.35 Å and 1 C at 1.36 Å (N–C–C 121°)", "C3": "1 O at 1.34 Å and 2 C at 1.40 and 1.41 Å", "C4, C6, C7, C8 and C11": "1 H at 1.08 Å and 2 C at 1.36 to 1.42 Å (C–C–C 119 to 120°)", "C9": "2 O at 1.26 and 1.28 Å (123° apart) and 1 C at 1.49 Å", "C10": "1 N at 1.33 Å and 2 C at 1.42 Å", "C12": "2 C at 1.38 and 1.39 Å (121° apart) and 1 I at 2.10 Å", "H1, H2, H4, H5, H6, H7 and H10": "1 C at 1.08 Å", "H3, H9 and H11": "1 O at 0.98 to 1.01 Å, facing 1 O at 1.55 to 1.75 Å (O–H···O 153 to 173°)", "H8": "1 N at 1.04 Å, facing 1 O at 1.70 Å (N–H···O 165°)", "H12": "1 N at 1.03 Å, facing 1 O at 1.78 Å (N–H···O 174°)", "H13": "1 N at 1.01 Å, facing 1 O at 2.12 Å (N–H···O 150°)", "O1 and O4": "1 C at 1.26 to 1.28 Å", "O2": "1 H at 1.01 Å and 1 C at 1.34 Å", "O3": "2 H at 0.98 and 0.99 Å (106° apart)", "N1": "1 H at 1.04 Å and 2 C at 1.35 Å (C–N–C 121°)", "N2": "2 H at 1.01 and 1.03 Å (118° apart) and 1 C at 1.33 Å", "I": "1 C at 2.10 Å"}, "lowest_mixture_of_other_formulas": [{"formula": "C", "share_of_atoms": 0.359}, {"formula": "(NH4)2CO3·H2O", "space_group": "Pnma", "share_of_atoms": 0.266, "formation_energy_eV_per_atom": -0.855, "structure_is_from": "OQMD"}, {"formula": "H2O", "space_group": "R-3", "share_of_atoms": 0.188, "formation_energy_eV_per_atom": -1.067, "structure_is_from": "the Materials Project"}, {"formula": "NH4I", "space_group": "P4/nmm", "share_of_atoms": 0.188, "formation_energy_eV_per_atom": -0.499, "structure_is_from": "the Materials Project"}], "energy_above_that_mixture_meV_per_atom": 196}, "structure": {"cell": {"a": 4.416, "b": 17.842, "c": 8.278, "beta": 93.54}, "sites": [["C", "2a", 0.0294, 0, 0.0726], ["C", "2a", 0.0706, 0.3759, 0.472], ["C", "2a", 0.084, 0.0697, 0.1489], ["C", "2a", 0.0651, 0.6338, 0.9113], ["C", "2a", 0.1004, 0.2755, 0.6552], ["C", "2a", 0.1166, 0.7369, 0.4348], ["C", "2a", 0.1757, 0.4962, 0.0626], ["C", "2a", 0.1477, 0.8405, 0.6237], ["C", "2a", 0.2029, 0.9322, 0.1275], ["C", "2a", 0.2512, 0.7685, 0.579], ["C", "2a", 0.2685, 0.6292, 0.0449], ["C", "2a", 0.3223, 0.5601, 0.1199], ["H", "2a", 0.0181, 0.6872, 0.8534], ["H", "2a", 0.158, 0.4308, 0.444], ["H", "2a", 0.1718, 0.3243, 0.0066], ["H", "2a", 0.2114, 0.4425, 0.1219], ["H", "2a", 0.2063, 0.2544, 0.7676], ["H", "2a", 0.1845, 0.6818, 0.3961], ["H", "2a", 0.2391, 0.8672, 0.7338], ["H", "2a", 0.3589, 0.3734, 0.6767], ["H", "2a", 0.3698, 0.0239, 0.2924], ["H", "2a", 0.3845, 0.6795, 0.0887], ["H", "2a", 0.5235, 0.3223, -0.0101], ["H", "2a", 0.4537, 0.2554, 0.2223], ["H", "2a", 0.4776, 0.1793, 0.355], ["O", "2a", 0.1636, 0.8718, 0.051], ["O", "2a", 0.2818, 0.0761, 0.2782], ["O", "2a", 0.3523, 0.293, 0.0274], ["O", "2a", 0.3912, 0.9396, 0.2497], ["N", "2a", 0.192, 0.3439, 0.6088], ["N", "2a", 0.4669, 0.733, 0.6687], ["I", "2a", 0.4028, 0.0557, 0.6638]], "relaxed_in": "r²SCAN+rVV10", "before_relaxation": {"source": "a measured one from the Crystallography Open Database", "space_group": "P2_1", "cell": {"a": 4.4, "b": 18.068, "c": 8.581, "beta": 96.08}, "sites": [["C", "2a", 0.0476, 0, 0.0675], ["C", "2a", 0.0476, 0.3751, 0.4798], ["C", "2a", 0.0764, 0.0674, 0.1482], ["C", "2a", 0.0863, 0.629, 0.9085], ["C", "2a", 0.0888, 0.2767, 0.6568], ["C", "2a", 0.1244, 0.7369, 0.433], ["C", "2a", 0.1529, 0.4966, 0.0712], ["C", "2a", 0.1689, 0.8389, 0.6166], ["C", "2a", 0.2314, 0.9335, 0.121], ["C", "2a", 0.2635, 0.7677, 0.575], ["C", "2a", 0.2817, 0.6251, 0.0443], ["C", "2a", 0.3125, 0.5583, 0.1251], ["H", "2a", 0.0628, 0.6745, 0.8529], ["H", "2a", 0.1103, 0.4232, 0.4514], ["H", "2a", 0.1754, 0.3169, 0.0211], ["H", "2a", 0.1778, 0.4515, 0.1278], ["H", "2a", 0.1799, 0.2562, 0.7524], ["H", "2a", 0.1801, 0.6889, 0.401], ["H", "2a", 0.2554, 0.8615, 0.7111], ["H", "2a", 0.3151, 0.3695, 0.6742], ["H", "2a", 0.3644, 0.0346, 0.3015], ["H", "2a", 0.3941, 0.6675, 0.0824], ["H", "2a", 0.4374, 0.3139, 0.0011], ["H", "2a", 0.4381, 0.2512, 0.2456], ["H", "2a", 0.4644, 0.1865, 0.3602], ["O", "2a", 0.2009, 0.8749, 0.0432], ["O", "2a", 0.2678, 0.0743, 0.2834], ["O", "2a", 0.3239, 0.2928, 0.036], ["O", "2a", 0.4148, 0.9408, 0.2457], ["N", "2a", 0.1752, 0.3449, 0.6141], ["N", "2a", 0.4783, 0.7308, 0.667], ["I", "2a", 0.4126, 0.054, 0.6593]]}}, "measured": ["The calculation began from the structure of COD 7214833 (Montis and Hursthouse, CrystEngComm, 2012, doi:10.1039/c2ce26008e)."], "notes_on_the_results": {"notes": ["DFT reaches this structure both by itself and after a learned potential has taken the relaxation's first steps. No distortion of lower symmetry was looked for, except any that an order of spins or orbitals brings, so the crystal may be unstable against one.", "The strongest bonds, judged by their lengths, form separate C₇H₄O₃I, C₅H₇N₂ and H₂O groups, and the shortest contact between those is H–O at 1.69 Å. Between atoms other than H it is O–O at 2.67 Å.", "No moments survive from a start with parallel spins.", "The band gap is indirect, from the zone-boundary point k = (0.5, 0, 0) to Γ. The least direct gap lies at the zone-boundary point k = (0.5, 0, 0). Here k is in the reciprocal axes of the conventional cell."]}, "run_times": {"relaxation_and_ground_state": ["The learned potential PET-MAD, first guess at the structure, which DFT may not use (64 atoms): 48 s on 4 vCPUs (AMD EPYC).", "r²SCAN+rVV10 single point, 3 runs (64 atoms): from 15 s (10 k-points) to 60 s (18 k-points, spin-polarised) on 16 vCPUs, summing to 92 s.", "r²SCAN+rVV10 relaxation, 5 runs (64 atoms): from 21 s (18 k-points, 2 steps) to 95 s (18 k-points, 15 steps) on 16 vCPUs, summing to 4.2 min.", "r²SCAN+rVV10 single point with band energies, 2 runs (64 atoms, 18 k-points): 29 s (bands at 44 k-points) and 52 s (bands at 51 k-points) on 16 vCPUs.", "r²SCAN+rVV10+SOC single point with band energies (64 atoms, 10 k-points, bands at 12 k-points): 87 s on 16 vCPUs (Intel Xeon).", "Together these used 2.3 vCPU-hours."]}}